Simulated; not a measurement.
{"formula": "CaSc2Rh3", "space_group": "P4/mmm", "property": "electric field gradients and quadrupole couplings", "method": {"name": "r²SCAN", "program": "dft", "known_error": "In our tests on 74 crystals, 83 quadrupole couplings of various elements lay typically 10% from the measured ones, and within 25% four times in five, though small ones can be far off."}, "notes": ["The gradients are for atoms at rest. Vzz is the tensor's principal value of largest size. A coupling is the size of eQVzz/h, for the isotope's tabulated quadrupole moment Q (Stone, IAEA, INDC(NDS)-0833, 2021). A site's number counts its element's sites in the structure's order."], "caution": "Some of these results are doubtful; see the notes after them.", "values": {"sites": {"Ca": {"Vzz_1e21_V_per_m2": -1.46, "asymmetry": 0.0, "isotope": "43Ca", "quadrupole_coupling_size_MHz": 1.44, "highest_NQR_line_MHz": 0.308}, "Sc": {"Vzz_1e21_V_per_m2": 0.38, "asymmetry": 0.0, "Vzz_axis": "along c", "isotope": "45Sc", "quadrupole_coupling_size_MHz": 2.01, "highest_NQR_line_MHz": 0.431}, "Rh1": {"Vzz_1e21_V_per_m2": -0.44, "asymmetry": 0.0}, "Rh2": {"Vzz_1e21_V_per_m2": 1.53, "asymmetry": 0.0}}}, "structure": {"cell": {"a": 3.239, "c": 10.03}, "sites": [["Ca", "1a", 0, 0, 0], ["Sc", "2g", 0, 0, 0.3385], ["Rh", "1d", 0.5, 0.5, 0.5], ["Rh", "2h", 0.5, 0.5, 0.1931]], "relaxed_in": "r²SCAN", "starting_structure": "a calculated one from the Alexandria database"}, "ground_state": {"method": "r²SCAN", "program": "dft", "energy_above_hull_meV_per_atom": 3, "magnetic_order": "none"}, "notes_on_the_results": {"notes": ["At Ca, Rh1 and Rh2, a coarser mesh of k-points may change the gradient by up to a quarter, or by 0.04 × 10²¹ V/m² where it is small."]}, "run_times": {"this_property": ["r²SCAN single point with electric field gradients (6 atoms, 3,888 k-points): 12 s on 16 vCPUs (Intel Xeon).", "r²SCAN single point with electric field gradients (6 atoms, 1,800 k-points): 18 s on 4 vCPUs (AMD EPYC).", "Together these used 4.4 vCPU-minutes."]}}